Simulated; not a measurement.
{"formula": "Au2ZrAl", "space_group": "Fm-3m", "property": "surface energy and work function", "of": {"face": "(1 1 0)", "termination": "Au2ZrAl, with Au2ZrAl at 2.34 Å beneath it as cut"}, "method": {"name": "r²SCAN on a slab", "program": "dft", "known_error": "In our r²SCAN tests, work functions were 0.2 eV too low on average and up to 0.7 (37 faces of 16 crystals), and five elements' mean surface energies within 21% of measurement; compounds' are untested."}, "notes": ["The surface stress is rough: in our test on one face of a metal, it went from 0.8 to 1.9 N/m with the mesh and the thickness.", "The cut breaks 12.9 Au–Al (2.86 Å), 12.9 Au–Au (3.31 Å), 12.9 Au–Zr (2.86 Å) and 12.9 Zr–Al (3.31 Å) bonds per nm², for the two new faces together.", "The slab is bare and stoichiometric. A learned potential (PET-OMat) chose its cut and starting positions, from which r²SCAN relaxed it. A reconstruction may have been missed, and no other thickness was tried.", "The values leave out spin–orbit coupling."], "structure": {"cell": {"a": 6.61}, "sites": [["Au", "8c", 0.25, 0.25, 0.25], ["Zr", "4a", 0, 0, 0], ["Al", "4b", 0.5, 0.5, 0.5]], "relaxed_in": "r²SCAN", "starting_structure": "a calculated one from the Materials Cloud three-dimensional crystals database, as copied in the data set Massive Atomic Diversity", "slab": {"atoms": 28, "thickness_A": 16.4, "surface_cell": {"a": 4.67, "b": 6.61, "gamma": 90.0}}}, "values": {"surface_energy_J_per_m2": 1.37, "work_function_eV": 4.56, "tensile_surface_stress_averaged_over_directions_N_per_m": 3.7, "outer_atoms_move_out_from_slab_middle_A": {"Au": 0.15, "Zr": -0.12, "Al": -0.06}}, "ground_state": {"method": "r²SCAN", "program": "dft", "energy_above_hull_meV_per_atom": 39, "magnetic_order": "none"}, "run_times": {"this_property": ["The learned potential PET-OMat, first guess at the structure, which DFT may not use (4 atoms): 12 s on 4 vCPUs (Intel Xeon).", "The learned potential PET-OMat, screening and relaxations of candidate slabs, 3 runs (at most 112 atoms): from 31 s (1 face) to 2.3 min (8 faces) on 16 vCPUs (AMD EPYC), summing to 3.6 min.", "r²SCAN relaxation in a fixed cell (28 atoms, 48 k-points, cell with vacuum, 7 steps): 3.0 min on 4 vCPUs (Intel Xeon 6975P-C).", "r²SCAN relaxation in a fixed cell, 5 runs (cell with vacuum): from 20 s (16 atoms, 64 k-points, 5 steps) to 2.0 min (32 atoms, 40 k-points, 6 steps) on 16 vCPUs (Intel Xeon), summing to 4.9 min.", "r²SCAN single point, 3 runs: from 18 s (4 atoms, 2,880 k-points) to 2.2 min (28 atoms, 108 k-points, cell with vacuum) on 4 vCPUs, summing to 3.5 min.", "r²SCAN single point, 6 runs: from 14 s (16 atoms, 144 k-points, cell with vacuum) to 57 s (32 atoms, 84 k-points, cell with vacuum) on 16 vCPUs, summing to 3.4 min.", "r²SCAN single point (4 atoms, 2,448 k-points): 46 s on 4 vCPUs (AMD EPYC 7R43).", "Together these used 3.7 vCPU-hours.", "These runs were for 6 cuts of its faces together."]}}